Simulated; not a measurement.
{"formula": "RbPuMo2O8", "space_group": "P-3m1", "property": "band gap", "method": {"name": "HSE06, without phonons or spin–orbit coupling", "program": "dft", "known_error": "We have no test on such magnets, and in our tests on four magnetic dioxides of actinides HSE06 missed the measured gap by 0.3 eV on average."}, "notes": ["The least direct gap is taken within one spin.", "HSE06 with spin–orbit coupling isn't set up here for magnets.", "Spin–orbit coupling, which is left out, splits a partly filled f shell, and may change this gap markedly.", "The remaining notes are on the crystal's structure and ground state.", "A partly filled 5f shell has several states in r²SCAN, and a calculation can end in one that is up to 0.1 eV per atom above the lowest, with another gap and another ranking of the magnetic orders.", "r²SCAN puts the filled 5f levels of plutonium too high and the empty ones too low, so the real gap may be much wider than r²SCAN's, as it was by 1.5 to 2 eV in our tests of three dioxides.", "The ground state's two gaps alone don't show whether spin–orbit coupling has inverted the bands.", "r²SCAN can choose the wrong magnetic order, or give one to a crystal that really has none."], "caution": "The crystal's structure or ground state is in some doubt; see the notes after the results.", "values": {"band_gap_eV": 2.55, "gap_type": "indirect, but nearly direct", "valence_top_at": "K", "conduction_bottom_at": "Γ", "least_direct_gap_eV": 2.57, "least_direct_gap_at": "Γ", "band_gap_with_spin_orbit_eV": null}, "structure": {"cell": {"a": 5.98, "c": 7.904}, "sites": [["Rb", "1a", 0, 0, 0], ["Pu", "1b", 0, 0, 0.5], ["Mo", "2d", "1/3", "2/3", 0.2348], ["O", "2d", "1/3", "2/3", 0.017], ["O", "6i", 0.1706, 0.8294, 0.3093]], "relaxed_in": "r²SCAN", "starting_structure": "a calculated one from the Alexandria database"}, "ground_state": {"method": "r²SCAN", "program": "dft", "energy_above_hull_meV_per_atom": 31, "band_gap_eV": 0.78, "band_gap_with_spin_orbit_eV": 0.27, "magnetic_order": "ferromagnetic", "kind_of_order_is_decided_in_this_method": false}, "notes_on_the_results": {"notes": ["Both edges belong to the majority spin.", "The remaining notes are on the crystal's structure and ground state.", "The ground state's moments on plutonium are the spins alone, without the orbital moments that spin–orbit coupling brings. The real moments on plutonium, and their order, may be quite different, or they may vanish.", "The magnetic order is undecided, since the lowest states are too close to rank with confidence."]}, "run_times": {"this_property": ["HSE06 single point with band energies, 2 runs (12 atoms, 36 k-points, bands at 3 k-points, spin-polarised): 1.8 to 3.8 min each on 16 vCPUs (Intel Xeon).", "PBEsol+U single point, 2 runs (12 atoms, 18 k-points, spin-polarised): 11 to 13 s each on 4 vCPUs (Intel Xeon).", "PBEsol+U search for the lowest filling of the orbitals (12 atoms, 18 k-points, spin-polarised, light settings): 91 s on 4 vCPUs (Intel Xeon).", "Together these used 98 vCPU-minutes."]}}